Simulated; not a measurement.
{"formula": "Na2NiCl5", "space_group": "P2_1/m", "property": "refractive index and optical absorption", "method": {"name": "r²SCAN+U+rVV10 by independent particles, moved to HSE06's gap, without excitons, local fields, phonons or spin–orbit coupling", "program": "dft", "known_error": "We have no test on magnets, and in our tests on 54 other crystals with direct gaps over 1.2 eV, it missed the refractive index measured below the gap by 3% on average."}, "notes": ["HSE06 can hold up moments and open a false gap in a compound that is really a metal, as many with one d electron or a mixed valence are.", "The onsets share the error of HSE06's gap. In our tests on 44 magnetic insulators of 3d metals, HSE06 missed the measured gap, mostly an edge of absorption, by 0.7 eV on average, and was usually too wide.", "The remaining notes are on the crystal's structure and ground state.", "In our tests on five chlorides and bromides, the gap in r²SCAN with a U was up to 1.5 eV too narrow.", "r²SCAN+U+rVV10 can choose the wrong magnetic order, or give one to a crystal that really has none."], "caution": "Some of these results are doubtful; see the notes after them.", "structure": {"cell": {"a": 5.357, "b": 11.757, "c": 6.601, "beta": 110.31}, "sites": [["Na", "4f", 0.1763, 0.0803, 0.3325], ["Ni", "2e", 0.8294, 0.25, 0.6374], ["Cl", "2e", 0.2776, 0.25, 0.6245], ["Cl", "4f", 0.0901, 0.6188, 0.1082], ["Cl", "4f", 0.3044, 0.6131, 0.6178]], "relaxed_in": "r²SCAN+U+rVV10 (U = 2.4 eV on Ni)", "starting_structure": "a calculated one from the Alexandria database"}, "values": {"refractive_index_at_long_wavelengths": 2.04, "electronic_permittivity": 4.17, "refractive_index_at_589_nm": 1.79, "refractive_index_at_589_nm_by_polarisation": {"along b": 1.82, "nearly perpendicular to the bc plane": 1.78, "at 6° from c": 1.98}, "birefringence_at_long_wavelengths": 0.513, "birefringence_at_589_nm": 0.2, "abbe_number": null, "onset_of_direct_absorption_at_1_per_μm_eV": 1.59, "onset_above_band_gap_eV": 0.05, "onset_of_direct_absorption_at_10_per_μm_eV": 1.73, "direct_absorption_at_589_nm_per_μm": 15, "efficiency_of_an_ideal_solar_cell_0.5_μm_thick_by_direct_absorption_percent": 29.4}, "ground_state": {"method": "r²SCAN+U+rVV10", "program": "dft", "energy_above_hull_meV_per_atom": 137, "magnetic_order": "antiferromagnetic"}, "notes_on_the_results": {"notes": ["Every transition is moved up by 0.98 eV, which makes the least direct gap 1.58 eV, as in HSE06. The band gap in HSE06 is 1.54 eV, and without phonons nothing is absorbed between the two.", "The transition across r²SCAN+U+rVV10's least direct gap is weak: its Kane energy 2|p|²/m is 0.03 eV, as a mean over polarisations. The first transition at that point whose mean Kane energy is 1 eV or more lies 2.34 eV higher.", "Some polarisation reaches 1 per μm at 1.58 eV, and at 1.70 eV all of them do, a spread of 0.12 eV. The first polarisation lies perpendicular to the ab plane and the last at 4° from a, 88° apart.", "Up to 9 eV, the mean ε₂, smoothed by 0.1 eV, has peaks of 4.1 at 1.9 eV, 3.4 at 3.7 eV and 1.5 at 5.8 eV.", "Light of 589 nm lies above the direct gap, so the index there is the real part of a complex one, which we haven't tested and which can change fast with the wavelength. The mean index doesn't rise from 656 nm to 486, where it is 2.33 and 1.63, so it has no Abbe number.", "Sunlight (AM1.5G) offers 27.7 mA/cm² above the band gap of 1.54 eV, of which a film 500 nm thick on a mirror, with no reflection at its front, absorbs 25.8. With only the radiative loss of a perfect absorber with that gap, a film's efficiency would be 29.4%. That is as uncertain as the absorption near the edge.", "The shift exceeds the gap that it corrects, so the strength of the absorption near the edge is uncertain. Where that absorption is strong, the index is uncertain too, even at long wavelengths. In a magnet one shift for all transitions is crude, and those within an ion's own shell, which colour many such crystals, are missing.", "The remaining notes are on the crystal's structure and ground state.", "The crystal's relaxation began in space group Cmcm with 16 atoms in the primitive cell, and didn't keep that symmetry.", "In rougher runs, whose k-points may differ, another magnetic order lies only 1.0 meV per Ni above the one that is given, and has a gap in r²SCAN+U+rVV10 that is about 0.3 eV wider."]}, "run_times": {"this_property": ["HSE06 single point with band energies (32 atoms, 12 k-points, bands at 11 k-points, spin-polarised): 2.4 min on 32 vCPUs (Intel Xeon).", "r²SCAN+U+rVV10 single point with independent-particle optics (32 atoms, 48 k-points, 304 bands, k·p interpolation between the k-points, spin-polarised): 3.6 min on 16 vCPUs (Intel Xeon).", "r²SCAN+U+rVV10 single point with independent-particle optics (32 atoms, 48 k-points, 1 k-point for the optics, 67 empty bands, spin-polarised): 3.0 min on 16 vCPUs (Intel Xeon).", "Together these used 3.0 vCPU-hours."]}}